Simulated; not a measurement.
{"formula": "NiAl2O4", "space_group": "P4_122", "property": "band gap", "method": {"name": "HSE06, without phonons or spin–orbit coupling", "program": "dft", "known_error": "In our tests on 44 magnetic insulators of 3d metals, HSE06 missed the measured gap, mostly an edge of absorption, by 0.7 eV on average, and was usually too wide."}, "notes": ["Whether the gap is direct is judged in the zone of the magnetic cell, which is twice as large as the crystal's primitive cell and folds its bands.", "Excitations within a partly filled d shell can absorb light far below this gap.", "The remaining notes are on the crystal's structure and ground state.", "r²SCAN+U can choose the wrong magnetic order, or give one to a crystal that really has none."], "structure": {"cell": {"a": 5.699, "c": 7.998}, "sites": [["Ni", "4a", 0, 0.247, 0], ["Al", "4b", 0.5, 0.2457, 0], ["Al", "4c", 0.2551, 0.2551, 0.375], ["O", "8d", 0.0103, 0.2671, 0.7428], ["O", "8d", 0.2662, 0.4915, 0.9883]], "relaxed_in": "r²SCAN+U (U = 2.4 eV on Ni)", "starting_structure": "a calculated one from the Open Quantum Materials Database"}, "values": {"band_gap_eV": 5.56, "gap_type": "indirect", "least_direct_gap_eV": 5.61, "sizes_of_the_largest_moments_within_atomic_spheres_μB": {"Ni": 1.7}}, "measured": ["Measured on NiAl2O4 (spinel, Fd-3m): optical gap 3.34 eV (ceramic, 298 K, UV-Vis absorption).", "Measured on NiAl2O4 (spinel, Fd-3m): optical gap 3.34 eV (ceramic, 298 K, direct-transition plot, UV-Vis absorption)."], "ground_state": {"method": "r²SCAN+U", "program": "dft", "energy_above_hull_meV_per_atom": 0, "band_gap_eV": 4.34, "magnetic_order": "antiferromagnetic"}, "run_times": {"this_property": ["HSE06 single point with band energies (56 atoms, 3×3×3 k-mesh, bands at 2 k-points, spin-polarised): 2.4 min on 32 vCPUs (AMD EPYC)."]}}